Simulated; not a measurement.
{"formula": "C6H20N6O8Pt", "space_group": "P-1", "property": "orbital make-up of the electronic states", "method": {"name": "r²SCAN+rVV10, with Löwdin's projections of the states", "program": "our DFT code", "known_error": "In our tests on 61 crystals, our DFT code and VASP agreed within 0.05 eV on a centre and 1 point on a share nine times in ten, but another choice of orbitals often changes a share by 10 to 60% of itself, and typically moves a centre by 0.1 eV, or by 0.3 for an early metal's d and 0.7 for a metal's p."}, "notes": ["Our DFT code projects the states on free atoms' orbitals, made orthogonal by Löwdin's method, and our own script averages over energy, so counts and shares are approximate.", "A shell's centre is the mean energy of the middle 80% of its filled states, over all its element's atoms, and its marks are the means around their 10% and 90% points. Its count includes its share of the bonds, so a formally empty shell has one too.", "What a shell has below the lowest energy that is counted, as in the 2s bands of N, O and F, is left out, so its count can be short.", "Energies are from the valence-band top, and states are counted down to −12 eV. A shell may have gaps between its marks, so its centre is a mean and needn't be a level. Weight in a distant band can pull a mark far out, and the centre too.", "The shares of the highest filled and the lowest empty state are means over any states that are degenerate with them. Those within 0.3 eV can differ, since a flatter band nearby can outweigh that state.", "The rest of the states lies in shells that aren't named, such as most elements' outer s, or in no orbital, as between the atoms. Most metals' empty p shells aren't projected on, so their neighbours' counts and shares take in part of that weight.", "These states are calculated without spin–orbit coupling, which would split Pt 5d.", "The remaining notes are on the crystal's structure and ground state.", "In a crystal of molecules, the gap in r²SCAN+rVV10 was typically 35 to 45% narrower than by G₀W₀ in our tests."], "values": {"filled_shells": {"Pt 5d": {"electrons_per_atom": 8.5, "centre_eV": -1.4, "lower_mark_eV": -6.0, "upper_mark_eV": -0.2}, "C 2p": {"electrons_per_atom": 2.9, "centre_eV": -4.69, "lower_mark_eV": -7.1, "upper_mark_eV": -2.4}, "O 2p": {"electrons_per_atom": 4.5, "centre_eV": -3.65, "lower_mark_eV": -8.7, "upper_mark_eV": -0.8}, "N 2p": {"electrons_per_atom": 3.1, "centre_eV": -6.44, "lower_mark_eV": -8.6, "upper_mark_eV": -2.4}, "H 1s": {"electrons_per_atom": 0.5, "centre_eV": -5.4, "lower_mark_eV": -8.4, "upper_mark_eV": -3.2}}, "shares_within_0.3_eV_of_the_valence_band_top_percent": {"Pt 5d": 51, "O 2p": 15, "C 2p": 13, "N 2p": 9, "H 1s": 4, "the rest": 9}, "shares_within_0.3_eV_of_the_conduction_band_bottom_percent": {"O 2p": 54, "N 2p": 38, "H 1s": 2, "C 2p": 1, "Pt 5d": 1, "the rest": 5}, "shares_of_the_highest_filled_state_percent": {"Pt 5d": 30, "C 2p": 25, "O 2p": 22, "N 2p": 16, "H 1s": 7, "the rest": 1}, "shares_of_the_lowest_empty_state_percent": {"O 2p": 51, "N 2p": 36, "H 1s": 3, "Pt 5d": 2, "C 2p": 1, "the rest": 7}}, "structure": {"cell": {"a": 6.367, "b": 7.45, "c": 8.272, "alpha": 90.6, "beta": 106.67, "gamma": 101.63}, "sites": [["Pt", "1a", 0, 0, 0], ["C", "2i", 0.0133, 0.8112, 0.6842], ["C", "2i", 0.0883, 0.2608, 0.4951], ["C", "2i", 0.228, 0.7664, 0.7829], ["O", "2i", 0.1768, 0.5975, 0.2372], ["O", "2i", 0.2864, 0.0608, 0.348], ["O", "2i", 0.4516, 0.8148, 0.2154], ["O", "2i", 0.4761, 0.5296, 0.2003], ["N", "2i", 0.0849, 0.0911, 0.2439], ["N", "2i", 0.1915, 0.236, 0.9507], ["N", "2i", 0.3668, 0.6456, 0.2179], ["H", "2i", 0.0361, 0.6958, 0.4555], ["H", "2i", 0.0842, 0.3075, 0.8756], ["H", "2i", 0.1634, 0.1597, 0.5726], ["H", "2i", 0.2042, 0.6177, 0.7907], ["H", "2i", 0.2246, 0.3797, 0.5029], ["H", "2i", 0.284, 0.3205, 0.0564], ["H", "2i", 0.2904, 0.834, 0.9103], ["H", "2i", 0.3007, 0.2125, 0.887], ["H", "2i", 0.3249, 0.9617, 0.2876], ["H", "2i", 0.3531, 0.805, 0.7154]], "relaxed_in": "r²SCAN+rVV10", "starting_structure": "a measured one from the Crystallography Open Database"}, "ground_state": {"method": "r²SCAN+rVV10", "program": "our DFT code", "energy_above_hull_meV_per_atom": 391, "magnetic_order": "none"}, "run_times": {"this_property": ["Our DFT code, r²SCAN+rVV10 single point with density of states (41 atoms, 80 k-points, 560-point k-mesh for the density of states): 84 s on 16 vCPUs (AMD EPYC)."]}}